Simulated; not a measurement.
{"step": "MoO2Cl2* → MoO2Cl* + Cl*", "covered_by": "CO*, 8 in the cell, or 7.1 a nm²", "face": "Mo(110)", "about": "Part of a network of reactions for the thermal atomic layer deposition of Mo on itself. The slab was cut from the crystal at rev-vdW-DF2's lattice (a = 3.149 Å), and is 6.7 Å thick, with its lowest 50% of atoms held. In rev-vdW-DF2's tests of this slab with Cl, CO and an adatom, a finer k-mesh than the energies' moved an energy of adsorption by up to 0.03 eV (1.5%), a wider cell (where the site was the same) by 0.02 eV (0.8%), and more held layers by 0.02 eV (0.9%), where the percentages are of those energies' mean size. ", "method": "Plane-wave PAW DFT in our DFT code. rev-vdW-DF2 made the structures and vibrations, from starts that learned potentials proposed, and r²SCAN+rVV10, optB88-vdW and RPBE are single points on those structures. optB88-vdW is close kin to rev-vdW-DF2, so their agreement shows little. RPBE has no dispersion, so it binds large fragments too weakly, to the slab and to each other. A star marks what is adsorbed. Energies are electronic, with no zero-point energy unless they say so. PET-MAD ran with D3 dispersion. The slab is Mo64, with its lowest 32 atoms held, in a cell of 1.12 nm² by 22.5 Å, with a dipole correction. Its k-mesh is 2×2 shifted for structures and 3×3 for energies, which are extrapolated from a Gaussian smearing of 0.2 eV. Each energy had a search for lower electronic states. rev-vdW-DF2's also tested for a magnet, and the other methods have spin only where it found one. In a bond or a structure the slab's atoms are marked (s) and the layer's (l), and z is from the slab's highest atom under the layer alone. Atoms count as bonded within 1.22 times the sum of their covalent radii plus 0.1 Å, and hollows of different stacking aren't told apart. Wavenumbers are with the slab held still, so by the reduced mass the stretch of a bond to one of its atoms is too low, by up to about half where that atom is much the lighter. The layer is held still too, so the stretch of a heavy atom's bond to one of its light atoms can be several times too low. The layer's copies are spectators, and whatever the equation names is added to them. Every structure has that same count, which stay whole on the slab but are arranged anew, and its energy is taken against the layer alone, as its own search arranged it, which needn't be the lowest way. What is added can squeeze the spectators into the rest of a small cell, which can cost more than on a wide face at this coverage. Only a metal atom that is added, bare or in a complex, may bond to spectators, and not if one of its ligands is their like. Any other bond to one counts as another species, and so as another step. Whether such a layer would form, or last at a process's temperature, isn't tested here. Each reactant and product is at its lowest found, in a cell of its own with the whole layer. But MoO2Cl2* was sought by landing the free molecule, so a lower form may lie behind a barrier. A path may pass through such a form, and the values still count from the given one.", "the_layer_alone_in_rev-vdW-DF2": {"copies_by_their_bonds": {"C to 3 Mo": 8}}, "search": "The learned potential PET-MAD began 18 scans and 40 guesses with the bonds half made, tried tops in 112 further arrangements of the spectators, and refined the lowest. DFT tried 3 of its lowest paths, and a lower one may exist. Moves between sites, of the spectators too, are taken to be faster than the step.", "known_errors": ["Against 15 barriers of small molecules on Ru, Rh, Ir and NiAl, derived from measurements (three are those of functionals that match molecular beams, one of them RPBE), the mean absolute error was 0.41 eV (46% of the mean size) in rev-vdW-DF2, 0.50 (55%) in r²SCAN+rVV10, 0.35 (39%) in optB88-vdW and 0.16 (18%) in RPBE. On average rev-vdW-DF2 put the 7 from the gas 0.56 eV (77%) too low, the 5 splittings on the surface 0.29 eV (31%) too low and the 3 recombinations 0.28 eV (22%) too high. In rev-vdW-DF2, 29 differences between them of over 0.2 eV (0.87 on average) were 58% off, and 86% had the right sign. So rev-vdW-DF2 missed our pass mark (0.2 eV and 25%, with differences under 50% off and 85% right in sign). RPBE met it. Trends between faces are barely tested. No measured case had a halogen, a precursor or a large ligand, or was on Mo or a silicide.", "In all 26 whole reactions that were checked against tabulated enthalpies (of metal halides, carbonyls and RuO₄), all four methods put the way from the gaseous precursor to the film too far uphill, by a mean 1.6 to 1.9 eV a molecule (47% to 57% of the mean size). Their spread doesn't show this error, and how it's shared among the steps is unknown.", "That check is of clean faces. Among spectators only two values were checked, water's binding among O on Ru and CO's barrier to burning among O on Rh (with 0.44 of a layer, against the measured 0.5), and the mean absolute error was 0.18 eV (20% of the mean size) in rev-vdW-DF2, 0.33 (37%) in r²SCAN+rVV10, 0.18 (21%) in optB88-vdW and 0.27 (30%) in RPBE. These are too few for a pass.", "A lower arrangement may exist. A fragment that is no step's reactant has seldom had such a start.", "Of 161 random states and tops on covered faces, a search twice as long from another seed found one lower by over 0.1 eV for 29 (18%), by 1.12 eV at most, and only a higher one for 25. It found one for 1 of the 2 that had none.", "In 14 random cases with no spin in the narrower cells, VASP's r²SCAN+rVV10 gave the saddles' heights over their two ends within 0.008 eV of this program's on average (1.0% of their mean size), and 0.04 eV at worst."], "outcome": "The top is a saddle that was converged on DFT's forces, with a negative curvature along its mode. DFT relaxations from its two sides gave the structures before and after it. Those could stop at 0.05 eV/Å, so either may be a shelf and no true minimum.", "top_above_the_reactants_eV": {"covered": {"rev-vdW-DF2": 0.1, "r²SCAN+rVV10": 0.12, "optB88-vdW": 0.1}}, "top_above_the_free_molecule_eV": {"covered": {"rev-vdW-DF2": -3.69, "r²SCAN+rVV10": -4.16, "optB88-vdW": -3.75, "RPBE": -1.06, "range": "3.10 eV, 98% of their mean size (0.47 eV without RPBE)", "signs": "agree"}, "clean": {"rev-vdW-DF2": -4.68, "r²SCAN+rVV10": -5.19, "optB88-vdW": -4.69, "RPBE": -2.68}}, "entrance": "PET-MAD pressed the molecule through the layer onto the slab and lifted it off in several ways, and DFT relaxed only the highest point of the lowest one or two, with the height of its centre held and springs that keep its bonds from stretching far, which can raise it. A point whose layer then moved by over 0.8 Å is passed over, so the easiest way in may be lower. It lay 4.7 Å from the slab, and at -0.32 eV against the free molecule in rev-vdW-DF2. So no clear barrier over the gas was seen, but the potential may hide one further in. The layer moved by up to 0.6 Å in that relaxation, so a point further in may lie higher.", "rates": {"about": "By transition-state theory, at kT/h over the highest in free energy of the top and the two sides, with no tunnelling, diffusion or count of equivalent paths. Where two fragments meet, a constant is per site, and is to be multiplied by both coverages. The adsorbate's atoms vibrate harmonically on a rigid slab, with imaginary modes and those under 50 cm⁻¹ raised to that, which understates the entropy of what is loosely bound. They leave out the layer's own vibrations and the entropy of its arrangements. The products apart have no energy here, so no rise to them is counted.", "°C": [200, 300, 400], "forward": {"rev-vdW-DF2_zero_point_change_to_the_top_eV": -0.01, "rev-vdW-DF2_prefactor_over_the_top_at_300_°C_per_s": "4.0e+12", "log10_rate_constant_per_s": {"rev-vdW-DF2": [11.6, 11.8, 11.9], "r²SCAN+rVV10": [11.4, 11.7, 11.8], "optB88-vdW": [11.6, 11.8, 11.9], "RPBE": [12.4, 12.5, 12.5], "range": [1.0, 0.8, 0.7], "range_without_RPBE": [0.2, 0.1, 0.1]}}, "from_the_gas": {"about": "Of an ideal gas that is trapped at every collision, and then either leaves or takes this step, on 15 sites a nm². It assumes a free way to where the path begins, which may be a ready hole in the layer, so the real chance may be orders of magnitude lower.", "collisions_per_site_and_s_at_10_Pa": [5700.0, 5200.0, 4800.0], "log10_chance_per_collision_if_the_way_in_is_free": {"rev-vdW-DF2": [0.0, 0.0, 0.0], "r²SCAN+rVV10": [0.0, 0.0, 0.0], "optB88-vdW": [0.0, 0.0, 0.0], "RPBE": [0.0, 0.0, 0.0], "range": [0.0, 0.0, 0.0], "range_without_RPBE": [0.0, 0.0, 0.0]}}}, "in_rev-vdW-DF2": {"apart": {"MoO2Cl2*": "Mo to 4 Mo; Cl to 2 Mo; Cl to 1 Mo; O to 2 Mo; O to 3 Mo"}, "along_the_path": {"before": {"eV_against_the_top_on_the_structures_mesh": -0.17, "parting_Mo1–Cl2_Å": 2.63, "bonded": "Mo to 4 Mo; Cl to 2 Mo; Cl to 1 Mo; O to 2 Mo; O to 3 Mo"}, "top": {"eV_against_the_top_on_the_structures_mesh": 0.0, "parting_Mo1–Cl2_Å": 3.4, "bonded": "Mo to 4 Mo; Cl to 2 Mo; Cl to 1 Mo; O to 2 Mo; O to 3 Mo"}, "after": {"eV_against_the_top_on_the_structures_mesh": -0.6, "parting_Mo1–Cl2_Å": 3.92, "bonded": "Mo to 4 Mo; Cl to 3 Mo; Cl to 1 Mo; O to 2 Mo; O to 3 Mo; Mo to a spectator's O; Mo to a spectator's C"}}, "at_the_top": {"bonds_to_the_slab_Å": {"Mo1–Mo(s)": [2.33, 2.59, 3.17, 3.18], "Cl2–Mo(s)": [2.48, 2.56], "Cl3–Mo(s)": [2.6], "O4–Mo(s)": [2.06, 2.12], "O5–Mo(s)": [2.13, 2.14, 2.16]}, "own_bonds_Å": {"Mo1–Cl3": 2.46, "Mo1–O4": 1.96, "Mo1–O5": 2.13}, "bader_charge_e": -2.08, "bader_charges_e": {"Mo1": 1.09, "Cl2": -0.53, "Cl3": -0.54, "O4": -1.01, "O5": -1.09}, "work_function_eV": {"the_layer_alone": 6.35, "with_it": 5.99}, "wavenumbers_cm-1": "54i 95 112 145 160 169 220 258 271 305 323 394 417 449 530", "to_the_nearest_spectators_Å": ["O5–C(l) 3.04", "O5–C(l) 3.08", "Cl2–C(l) 3.26"], "structure_Å": "Mo1 0.00 0.00 1.79; Cl2 1.50 3.05 1.98; Cl3 1.41 -1.90 2.47; O4 -1.43 -1.30 1.47; O5 -1.25 1.63 1.25; Mo(s) -0.73 -2.45 -0.10; Mo(s) -1.75 0.07 -0.11; Mo(s) 1.18 0.05 -0.22; Mo(s) 0.15 2.59 -0.04; Mo(s) 2.88 2.60 -0.13; Mo(s) 2.00 -2.48 0.01; Mo(s) -2.57 2.64 -0.14; C(l) -4.26 1.80 1.58; C(l) -2.38 4.49 1.59; C(l) 4.74 3.35 1.73"}}, "doubts": ["Some of these results are doubtful; see the notes after them."], "notes_on_the_results": {"doubts": ["On PET-MAD 8 of 56 starts of MoO2Cl2* broke up, so it may split where it reaches the slab, as most of those starts put it in a ready hole in the layer. Its state is only the lowest that stayed whole.", "On PET-MAD 51 of 64 starts of MoO2Cl2* on the clean face broke up, so it may split as it lands. Its state is only the lowest that stayed whole."]}, "run_times": ["a search for a fragment's layers with the learned potential PET-MAD (104 atoms): 2,762 s on 16 vCPUs (AMD EPYC).", "anneals by molecular dynamics, and relaxations with a learned potential, and not DFT (80 atoms): 121 s on one shared H100.", "relaxations with a learned potential, and not DFT (80 atoms): 1 s on one shared H100.", "rev-vdW-DF2 relaxation of a slab in our DFT code, 4 runs (80 atoms): 62 to 118 s each on 16 vCPUs (AMD EPYC).", "rev-vdW-DF2 single point on a slab in our DFT code, with a search for lower electronic states, 3 runs (80 to 85 atoms): 67 to 328 s each on 16 vCPUs (AMD EPYC, Intel Xeon).", "a search for a fragment's poses with the learned potential PET-MAD (69 atoms): 303 s on 16 vCPUs (AMD EPYC).", "a search for a step's saddles with the learned potential PET-MAD, 3 runs (69 to 85 atoms): 402 to 1,984 s each on 16 vCPUs (AMD EPYC, Intel Xeon).", "a search for a fragment's poses among spectators with the learned potential PET-MAD (85 atoms): 1,067 s on 16 vCPUs (Intel Xeon).", "rev-vdW-DF2 search for a saddle and its ends in our DFT code, with the learned potential PET-MAD choosing the steps (85 atoms): 911 s on 16 vCPUs (AMD EPYC).", "r²SCAN+rVV10 single point on a slab in our DFT code, with a search for lower electronic states, 2 runs (80 to 85 atoms): 118 to 169 s each on 16 vCPUs (AMD EPYC).", "optB88-vdW single point on a slab in our DFT code, with a search for lower electronic states, 2 runs (80 to 85 atoms): 43 to 123 s each on 16 vCPUs (AMD EPYC, Intel Xeon).", "RPBE single point on a slab in our DFT code, with a search for lower electronic states, 2 runs (80 to 85 atoms): 37 to 40 s each on 16 vCPUs (AMD EPYC).", "rev-vdW-DF2 force constants of an adsorbate by finite differences in our DFT code (85 atoms): 579 s on 16 vCPUs (Intel Xeon)."]}